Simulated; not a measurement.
{"formula": "Cs3In2Cl9", "space_group": "R-3c", "property": "vacancy", "of": {"defect": "In vacancy", "charge": 0}, "method": {"name": "r²SCAN+rVV10 supercell, relaxed in a fixed cell", "program": "dft", "known_error": "In 25 pure metals the vacancy's energy was 0.3 eV from the measured one on average and up to 1.1 eV off, and five vacancies other than O's in compounds with a gap were 0.2 to 1.1 eV too low; no alloy or metallic compound was checked, and of magnetic compounds only two oxides, whose O vacancies were 0.3 and 0.9 eV too high."}, "notes": ["It is in a supercell of 84 atoms that repeats every 12.6 Å.", "In the compound the chemical potential of In is at most its element's, and wherever it is lower, the vacancy costs less by as much.", "Only the neutral defect was calculated, though in a crystal with a gap a charged one may cost less.", "The remaining notes are on the crystal's structure and ground state.", "The gap of a halide in r²SCAN+rVV10 is typically 25 to 35% too narrow, by our tests."], "caution": "Some of these results are doubtful; see the notes after them.", "structure": {"cell": {"a": 12.637, "c": 18.01}, "sites": [["Cs", "18e", 0.3398, 0, 0.25], ["In", "12c", 0, 0, 0.1505], ["Cl", "18e", 0.8456, 0, 0.25], ["Cl", "36f", 0.0036, 0.1733, 0.4117]], "relaxed_in": "r²SCAN+rVV10", "starting_structure": "a measured one from the Crystallography Open Database"}, "values": {"formation_energy_with_its_atom_put_in_its_element_eV": 6.77, "the_same_with_no_atom_moved_eV": 9.0, "element_as": "fcc In (space group Fm-3m)", "change_of_net_moment_muB": 1.0}, "ground_state": {"method": "r²SCAN+rVV10", "program": "dft", "energy_above_hull_meV_per_atom": 0, "magnetic_order": "none"}, "notes_on_the_results": {"notes": ["Relaxing moves the nearest atoms: 6 Cl by between 1.05 Å inwards and 0.29 Å outwards. That counts only the distance from the site, and the whole move is up to 3.10 Å. The distances that shorten by 0.4 Å or more, to under 3.6 Å, are 1 Cl–Cs from 6.34 to 3.42 Å, 2 Cl–Cl from 3.75 to 2.25 Å, 1 Cl–Cl from 5.04 to 2.87 Å and 1 Cl–Cl from 5.38 to 3.45 Å.", "The crystal's gap in r²SCAN+rVV10 is 4.10 eV, and the vacancy leaves 2.0 electrons in it, about 0.3 eV above the valence band, and 1.0 empty states in it, about 0.7 eV above the valence band, and 2.0 empty states in it, about 3.4 eV above the valence band. Further filled levels lie up to about 0.2 eV above the valence band.", "Many real oxides, nitrides and halides trap a hole on one or two anions beside a cation's vacancy, and a functional without exact exchange tends to spread it. So such a vacancy's empty levels may lie much deeper in the gap, and nothing here shows that it is a shallow acceptor.", "A learned potential (PET-OMat) gave DFT its first guess. It also pushed the atoms around this vacancy to look for other minima, and the lowest that it reached in that way led DFT to the form that counts. Such a search can miss a still lower one. Six further starting structures for DFT had a new bond between two of the vacancy's anions, or one anion moved into the empty site. Those gave no clearly lower form. Also relaxed: the same site from a starting structure with bonded anions, 0.15 eV higher (its largest move is Cl's 2.23 Å, its shortest new contact is Cl–Cl at 2.14 Å and its highest filled level lies about 0.3 eV above the valence band); the same site from a starting structure with bonded anions, 0.26 eV higher (its largest move is Cl's 3.21 Å, its shortest new contact is Cl–Cl at 2.26 Å and its highest filled level lies about 0.3 eV above the valence band); the same site from a starting structure with bonded anions, 0.65 eV higher (its largest move is Cl's 1.17 Å, its shortest new contact is Cl–Cl at 2.01 Å and its highest filled level lies about 0.8 eV above the valence band); the same site from its first guess, 1.63 eV higher."]}, "run_times": {"this_property": ["The learned potential PET-OMat, relaxations of a supercell with a vacancy (83 atoms, 1 defect position): 42 s on 16 vCPUs (Intel Xeon).", "r²SCAN+rVV10 relaxation in a fixed cell, 19 runs (4 k-points): from 46 s (84 atoms, 6 steps) to 4.6 min (83 atoms, 22 steps) on 16 vCPUs, summing to 42 min.", "r²SCAN+rVV10 single point, 20 runs (83 atoms, spin-polarised): from 36 s to 2.5 min (both of those: 4 k-points) on 16 vCPUs, summing to 25 min.", "r²SCAN+rVV10 single point, 2 runs (28 atoms): 26 s (12 k-points) and 31 s (27 k-points) on 4 vCPUs (Intel Xeon).", "Together these used 18 vCPU-hours.", "Its runs, timed or not, include those on the perfect crystal, but not any shared ones behind its element's energy."]}}